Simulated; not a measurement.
{"material": "amorphous Al₇₀Si₃₀ oxide", "family": "silicate, aluminate and oxynitride glasses", "design": {"Al": 70, "Mg": 0, "Sr": 0, "La": 0, "Y": 0, "Sc": 0, "Ta": 0, "Ti": 0, "nitrogen": 0}, "nominal_atomic_percent": {"Al": 26.41, "Si": 11.32, "O": 62.26}, "method": "A learned potential (a NEP fitted to r²SCAN) cooled 16 melts of about 401 atoms from 3500 K at 7 K/ps in LAMMPS. Anions were kept from pairing in the melts, and any percentage of N in the name is of the anions. The densities and neighbours are the potential's, at 300 K, over the 16 that stayed amorphous. The mean coordination counts the anions around a cation, which lie within 2.4 Å of Al and 2.1 Å of Si. The neighbours are counted in the same way. The rest are means over small cells, which the potential quenched faster. r²SCAN in the DFT code relaxed the atoms without spin, in a cell whose volume the potential had set, and HSE06 was run on the result. A gap lies between a cell's highest filled and lowest empty levels at Γ, so tail and defect states count. The formation energy is from the elements' crystals and O₂ and N₂ molecules, with no correction. The quench is many orders of magnitude faster than any real melt's, and the glass has no hydrogen or pores, so a deposited film may be denser or lighter. This composition may crystallise or unmix when it is really melted.", "check_against_measurements": {"summary": "This method's density was compared with 56 measurements on bulk silicate, aluminate and oxynitride glasses, of which 23 were new after the potential's last refit. It was 4% low on average and 11% low at worst, in the only glass with Ta, and a change between two glasses was off by 3.7% (root mean square). Only one glass had Ti, and every one with nitrogen also had Mg, Sr, Sc, Y or La. The number density is the same quantity over the known mean mass, so it has the same errors. No deposited film was compared, and nor was any gap, formation energy or coordination number.", "properties": {"density": {"bar": "met", "least_change_taken_as_resolved": "8%"}, "number density": {"bar": "met", "least_change_taken_as_resolved": "8%"}}}, "density_g_per_cm3": {"mean": 2.702, "standard_error": 0.009}, "atoms_per_nm3": {"mean": 80.268, "standard_error": 0.278}, "mean_coordination": {"mean": 4.287, "standard_error": 0.009}, "formation_energy_ev_per_atom": {"mean": -3.039, "standard_error": 0.004}, "r2scan_gap_ev": {"mean": 4.467, "standard_error": 0.104}, "hse06_gap_ev": {"mean": 5.573, "standard_error": 0.103}, "each_glass_density_g_per_cm3": [2.661, 2.675, 2.723, 2.671, 2.724, 2.692, 2.73, 2.755, 2.675, 2.72, 2.679, 2.686, 2.631, 2.712, 2.778, 2.713], "neighbours": {"Al": {"O": {"number": 4.404, "distance_angstrom": 1.822}}, "Si": {"O": {"number": 4.012, "distance_angstrom": 1.634}}}, "small_cells": {"asked": 6, "relaxed": 6, "with_hse06": 6, "whose_relaxation_ended_early": 0, "with_crystalline_order": 0}, "run_times": ["a learned potential's quench at 7 K/ps in LAMMPS, 4 melts to a run, 4 runs (400 to 403 atoms): 4,822 to 4,927 s each on 4 vCPUs (AMD EPYC).", "a learned potential's quench of 6 small cells in LAMMPS (82 atoms): 160 s on 4 vCPUs (AMD EPYC).", "r²SCAN relaxation, 6 runs (77 to 82 atoms): 11 to 61 s each on 16 vCPUs (AMD EPYC, Intel Xeon).", "r²SCAN single point, 6 runs (77 to 82 atoms): 4 to 6 s each on 16 vCPUs (AMD EPYC, Intel Xeon).", "HSE06 single point, 6 runs (77 to 82 atoms): 12 to 13 s each on 16 vCPUs (AMD EPYC)."]}